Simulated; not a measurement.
{"title": "Zn dissolved in β-W", "series": ["Guests in β-W, between the sites", "Guests in β-W, on the host's site", "Zn in elemental metals, between the sites", "Zn in elemental metals, on the host's site"], "method": "Plane-wave PAW DFT in our DFT code, in a neutral periodic cell of the ideal crystal, of fixed size, at 0 K, with no zero-point energy or spin–orbit coupling. The learned potential PET-OMat-S 1.0 proposed starting structures, and gives none of the values. r²SCAN relaxed them with quicker settings: a 2×2×2 k-mesh, a smearing of 0.2 eV, coarser grids, larger cores for a host's late metals, and plane waves that fade out around 390 eV. r²SCAN's energies are single points at those structures, on a 5×5×5 mesh (interpolated from a coarser one) with that cutoff at 390 eV and a search for lower electronic and magnetic states, and are extrapolated from a smearing of 0.1 eV to none. PBEsol, RPBE and optB86b-vdW gave single points on the coarse mesh, with spin only where r²SCAN has moments and with those structures stretched to each one's own lattice, and take r²SCAN's correction for the mesh.", "definitions": "A solution energy is that of putting one guest atom in the crystal, and is positive where that costs energy. The guest comes from hexagonal close-packed Zn. A removed host atom joins the host. A relaxation volume is by how much the defect would swell a free crystal, from the cell's pressure. The strain energy is roughly what that swelling would take off the solution energy, and hasn't been taken off. A route's highest saddle includes the making of any vacancy, and so is its activation energy in equilibrium, along its easiest direction. Routes and sites that aren't listed aren't compared, and may be lower.", "known_errors": "These solution energies haven't been checked against measurements. Fast diffusers' activation energies in Ti and Zr were on average 24% off the measured ones. That misses our mark for the values. In metals, solutes' activation energies by vacancies were on average 6% off the measured ones, and their differences 74%. That misses our mark for the differences. In tests, a final mesh 1.6 times as dense moved 9 solution energies by 0.03 eV on average (0.9% of their size, and 0.06 eV at most). Cells of twice the size moved 15 solution energies by 0.05 eV on average (1.4% of their size, and 0.19 eV at most). VASP in our DFT code's place moved 9 solution energies by 0.01 eV on average (0.3% of their size, and 0.03 eV at most).", "host": {"name": "β-W", "structure": "A15 (the β phase)", "space_group": "Pm-3n (223)", "r²SCAN lattice constants, Å": [5.054, 5.054, 5.054], "r²SCAN bulk modulus, GPa": 314, "supercell": "128 sites, at least 14.29 Å from their images"}, "sites": {"on the W site": {"solution energy, eV": {"r²SCAN": 1.06, "PBEsol": 0.98, "RPBE": 1.12, "optB86b-vdW": 1.02}, "agreement": "r²SCAN, PBEsol, RPBE and optB86b-vdW put it from 0.98 to 1.12 eV, a spread of 13% of r²SCAN's value.", "in r²SCAN": {"guest's nearest atoms' distances, Å": {"W": [2.8, 2.8, 2.8, 2.8, 2.8, 2.8, 2.8, 2.8, 2.8, 2.8, 2.8, 2.81]}, "guest's Bader charge, e": -0.25, "guest's Bader volume, Å³": 12.6, "guest's moment, μB": 0.0, "relaxation volume, Å³": -3.6, "those distances in the perfect crystal, Å": {"W": [2.83, 2.83, 2.83, 2.83, 2.83, 2.83, 2.83, 2.83, 2.83, 2.83, 2.83, 2.83]}, "guest's distance from the site, Å": 0.0, "largest move of a host atom, Å": 0.03, "strain energy of the fixed cell, eV": 0.01, "atoms around the guest (x y z from it, Å)": "W 0.00 -2.50 1.27; W -2.50 -1.27 0.00; W 0.00 -2.50 -1.27; W 0.00 2.50 -1.27; W 0.00 2.50 1.27; W -2.50 1.27 0.00; W 2.50 -1.27 0.00; W 2.50 1.27 0.00; W -1.27 0.00 -2.50; W 1.27 0.00 2.50; W 1.27 0.00 -2.50; W -1.27 0.00 2.50", "each Wyckoff site's energy over the lowest, with the quicker settings, eV": [["2a", 0.0], ["6c", 0.49]]}}, "added, as an interstitial": {"solution energy, eV": {"r²SCAN": 6.85, "PBEsol": 6.64, "RPBE": 6.63, "optB86b-vdW": 6.53}, "agreement": "r²SCAN, PBEsol, RPBE and optB86b-vdW put it from 6.53 to 6.85 eV, a spread of 5% of r²SCAN's value.", "in r²SCAN": {"form": "The guest lies off the sites, 1.78 Å from the nearest.", "guest's nearest atoms' distances, Å": {"W": [2.27, 2.27, 2.27, 2.36, 2.36]}, "guest's Bader charge, e": -0.63, "guest's Bader volume, Å³": 11.9, "guest's moment, μB": 0.0, "relaxation volume, Å³": 17.5, "atoms around the guest (x y z from it, Å)": "W -0.01 1.60 -1.61; W 1.60 -0.01 1.61; W -1.61 -1.61 0.00; W 1.35 -1.37 -1.36; W -1.37 1.35 1.36; W 2.52 1.25 -1.27; W 1.25 2.52 1.28; W -2.53 1.27 -1.26; W -1.27 -1.29 -2.52; W 1.27 -2.54 1.26; W -1.29 -1.27 2.53", "strain energy of the fixed cell, eV": 0.15}}}, "compared": {"lowest of these sites": {"r²SCAN": "W site", "PBEsol": "W site", "RPBE": "W site", "optB86b-vdW": "W site"}, "each route's highest saddle over the guest on its lowest site, eV": {"as an interstitial": {"r²SCAN": 6.09, "PBEsol": 6.01, "RPBE": 5.83, "optB86b-vdW": 5.86}, "by vacancies": {"r²SCAN": 6.61, "PBEsol": 6.46, "RPBE": 6.1, "optB86b-vdW": 6.23}}, "lowest of these routes": {"r²SCAN": "as an interstitial", "PBEsol": "as an interstitial", "RPBE": "as an interstitial", "optB86b-vdW": "as an interstitial"}}, "run_times": ["r²SCAN relaxation of the perfect supercell, in our DFT code (128 atoms): 149 s on 16 vCPUs (AMD EPYC).", "r²SCAN single points at the full cutoff, on the fine mesh with a search for lower electronic states, and on the coarse mesh, in our DFT code (128 atoms): 1,585 s on 16 vCPUs (AMD EPYC).", "single points in PBEsol, RPBE, optB86b-vdW, in our DFT code (128 atoms): 244 s on 8 vCPUs (AMD EPYC).", "relaxations of a reference crystal or molecule in each functional, in our DFT code, 6 runs (1 to 8 atoms): 4 to 27 s each on 8 vCPUs (AMD EPYC, Intel Xeon).", "a search for single sites' forms with the learned potential PET-OMat-S 1.0, which only proposes structures (128 atoms): 94 s on 4 vCPUs (AMD EPYC).", "r²SCAN relaxations of one site, in our DFT code (128 atoms): 562 s on 8 vCPUs (AMD EPYC 9755).", "r²SCAN single points at the full cutoff, on the fine mesh with a search for lower electronic states, and on the coarse mesh, in our DFT code, 4 runs (128 to 129 atoms): 39 to 44 s each on one H100.", "single points in PBEsol, RPBE, optB86b-vdW, in our DFT code, 2 runs (128 to 129 atoms): 11 to 29 s each on one H100.", "a search for forms and paths with the learned potential PET-OMat-S 1.0, which only proposes structures (129 atoms): 418 s on 8 vCPUs (Intel Xeon).", "a stretch of the search for the lowest path, which is many r²SCAN relaxations and elastic bands, in our DFT code (129 atoms): 153 s on one H100."]}